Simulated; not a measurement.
{"material": "amorphous SiO₂/largely crystalline HfO₂ with an oxide layer of 75% Ge and 25% Gd", "family": "dipole layers between amorphous silica and largely crystalline hafnia", "design": {"dopant": "Gd", "codopant": "Ge", "share": 75}, "added_cations_1e14_per_cm2": {"Gd": 1.81, "Ge": 5.44}, "method": "Learned potentials made this structure. NEP89 quenched the two films, and PET-MAD relaxed them, and then, with every mass set to 25 u, melted the middle of the stack at 5000 K, held it at 3200 K for 4.5 ps, cooled it to 1400 K in 9 ps and then to 100 K, and relaxed it. r²SCAN in VASP at 420 eV (PAW, Γ point, dipole correction) then relaxed it for up to 12 steps, towards 0.12 eV/Å. Atoms tagged 0 stayed where the potentials put them, and those tagged 2 moved as one body. A threshold shift is the vacuum step of a blank, which is the same stack with a layer of HfO₂, less this stack's. The learned potential is poor for open 4f shells, so it melted Y in place of Gd, and only the DFT relaxation tells the two apart. There Gd is trivalent, with its 4f electrons held in the core, so their levels are left out of the gap. Our DFT code has no PAW file of Eu, Gd or Yb with 4f in the core, so VASP calculated these cells. The undoped ones are our DFT code's.", "check_against_measurements": "This method missed its check: for six elements, differences between mean shifts were 0.32 V off, where 0.25 was allowed and predicting no change gives 0.44. That supports a large change's direction, and not its size. The other quantities are unchecked. Measured with Gd alone, in other stacks: about −0.35 V from a cap of unknown dose, though +0.11 V without the gate's silicon overlayer (Caraveo-Frescas et al., Applied Physics Letters, 2012). No measured shift was compared for Ge.", "limits": "There is no silicon channel, gate metal or fixed charge, and the layer was put at the interface by hand. The potentials have no explicit long-range electrostatics. PET-MAD's energies favour large dipoles more than r²SCAN's do, so it probably exaggerates differences between layers. The slab's free faces can set its gap. The melt's height is fixed by an assumed volume for each oxide, which the added thickness mostly repeats.", "note": "This is one small glass. Its step scatters from glass to glass by 0.6 to 1.2 V, depending on the layer, so only the mean of many is a prediction. A state's shares are of its weight inside VASP's PAW spheres, and another division would give other shares.", "zero_of_the_shifts": "The blank only adds HfO₂ to HfO₂, which should shift nothing, yet its vacuum step lies 0.26 ± 0.05 V from that of the stack with no layer, for an unknown cause. So the zero of these shifts is unsure by about that much, and those from the blank were mostly more negative than the measured ones. This layer's mean shift is negative from the blank and positive from the stack with no layer, so the calculation doesn't show which way it moves a threshold.", "threshold_shift_of_all_cells_V": {"mean": -0.176, "standard_error": 0.08, "cells": 125, "mean_from_the_stack_with_no_layer": 0.092}, "r2SCAN": {"vacuum_step_hafnia_less_silica_eV": -1.792, "slab_gap_eV": 3.847, "highest_filled_state_shares": {"Si": 0.0, "O": 0.88, "Hf": 0.03, "Gd": 0.05, "Ge": 0.03}, "lowest_empty_state_shares": {"Si": 0.0, "O": 0.14, "Hf": 0.86, "Gd": 0.0, "Ge": 0.0}, "threshold_shift_V": 0.312, "largest_force_left_eV_per_angstrom": 0.379, "dopants": {"Gd": {"effective_coordination_number": 4.76, "oxygen_bond_angstrom": 2.308, "share_of_its_oxygens_on_Si": 0.11, "share_of_its_oxygens_on_Hf": 0.67}, "Ge": {"effective_coordination_number": 4.06, "oxygen_bond_angstrom": 1.774, "share_of_its_oxygens_on_Si": 0.19, "share_of_its_oxygens_on_Hf": 0.57}}, "Si_O_Si_bridges": 45, "oxygens_on_one_Si": 6, "O_O_bonds": 0}, "structure_from_the_learned_potentials": {"cell_angstrom": [10.5, 10.5, 29.0], "elements": "Si O Si O O O O O O Si O O Si O O O Si O O O Si O O O Si O O O O O Si O Si Si Si Si Si Si O O O O O Si Si O O O Si O O Si O Si Si O O Si O Si O O O O Si O O O O O Si O O Hf O O O O O O O O Hf Hf O Hf O O Hf O O O O O O O O O Hf Hf Hf Hf Hf Hf Hf O Hf O O O O O Hf Hf Hf Hf O O O Hf O O O Hf O O O Hf O O O O O Hf Hf O O O O Hf O Hf O O Gd O O O O Ge O O Gd O Ge O Ge O Ge Ge O O O O O Ge O", "tags": "00101001100001000111111100000101000011100011011011010110011001000110111021122122111211212121211222121211122111121121221122221122221212211212122111111111111111111111111", "positions_angstrom": [[4.132, 8.754, 5.885], [2.688, 8.373, 5.183], [1.196, 1.057, 13.529], [7.721, 10.191, 6.246], [0.246, 0.156, 14.519], [3.812, 10.216, 6.492], [1.936, 1.716, 6.003], [3.871, 3.215, 9.966], [6.544, 2.681, 13.764], [5.612, 3.394, 6.596], [0.353, 2.418, 8.093], [10.269, 0.332, 6.599], [8.254, 7.881, 8.42], [9.347, 2.648, 10.265], [8.756, 3.938, 7.855], [3.432, 5.638, 8.303], [9.342, 2.672, 8.686], [1.437, 2.827, 10.371], [2.814, 7.836, 12.003], [6.238, 2.716, 10.892], [4.2, 8.065, 11.187], [5.81, 5.144, 10.077], [1.656, 2.531, 14.025], [1.554, 6.558, 10.204], [0.407, 1.832, 6.554], [3.043, 1.366, 8.272], [9.001, 9.326, 8.403], [4.945, 4.82, 6.173], [0.233, 7.231, 5.504], [9.871, 6.356, 11.751], [9.237, 6.753, 5.943], [3.738, 7.83, 9.638], [8.638, 3.799, 6.228], [2.546, 6.866, 8.928], [3.883, 5.871, 6.748], [1.753, 7.31, 6.03], [1.238, 7.389, 11.674], [5.642, 2.836, 12.434], [2.938, 0.76, 10.657], [9.83, 2.774, 5.727], [2.514, 5.866, 5.853], [5.71, 3.415, 8.201], [2.494, 0.126, 13.133], [3.676, 0.384, 12.028], [7.04, 8.724, 6.027], [3.219, 6.147, 14.859], [4.601, 9.582, 11.658], [8.46, 1.379, 8.208], [5.424, 3.6, 9.758], [0.279, 1.36, 12.213], [4.424, 7.41, 6.773], [9.137, 5.14, 12.627], [5.634, 8.903, 5.222], [6.015, 5.548, 11.642], [0.104, 2.687, 11.303], [9.16, 6.843, 7.566], [8.917, 5.226, 5.515], [2.756, 2.07, 9.746], [8.229, 7.558, 10.012], [3.354, 1.25, 6.704], [6.888, 8.104, 7.548], [0.125, 8.533, 11.173], [7.098, 3.296, 5.931], [4.581, 2.198, 6.192], [8.854, 0.055, 7.358], [1.343, 4.461, 16.298], [8.273, 8.364, 12.545], [1.863, 7.658, 7.65], [10.102, 3.905, 12.227], [6.709, 9.711, 14.333], [9.169, 7.795, 11.336], [8.114, 7.74, 5.28], [9.114, 1.446, 23.763], [5.788, 2.657, 15.592], [7.991, 8.395, 20.16], [6.305, 1.443, 23.813], [9.115, 4.948, 23.76], [0.058, 5.063, 19.905], [1.375, 3.194, 22.001], [3.87, 8.444, 23.764], [5.933, 2.913, 18.808], [0.03, 9.716, 17.44], [1.456, 8.293, 18.229], [10.409, 10.193, 23.39], [8.584, 4.177, 17.911], [4.168, 3.321, 19.766], [3.865, 1.451, 23.759], [2.719, 6.66, 18.097], [7.743, 1.445, 22.29], [5.428, 6.545, 18.057], [3.906, 6.694, 21.804], [0.1, 6.571, 17.824], [9.121, 8.446, 23.764], [4.062, 8.549, 14.601], [7.98, 4.985, 20.179], [3.862, 4.948, 23.764], [6.304, 4.944, 23.814], [3.9, 3.201, 21.804], [6.695, 4.878, 18.432], [5.159, 6.695, 23.39], [6.643, 8.442, 18.438], [2.494, 4.946, 22.288], [9.388, 3.374, 19.596], [9.337, 6.672, 19.622], [4.062, 6.634, 19.66], [6.625, 3.195, 22.0], [10.412, 6.695, 23.385], [0.033, 8.402, 19.696], [9.22, 8.356, 15.319], [5.278, 5.009, 19.983], [8.037, 1.573, 19.874], [9.151, 3.194, 21.806], [1.464, 4.909, 18.275], [1.72, 1.532, 18.38], [7.742, 4.945, 22.29], [3.927, 10.015, 19.737], [9.154, 10.193, 21.806], [1.056, 4.945, 23.811], [7.087, 6.914, 14.938], [9.356, 10.09, 19.598], [1.055, 1.444, 23.817], [6.312, 8.446, 23.815], [6.629, 10.194, 21.998], [5.155, 3.195, 23.388], [6.354, 4.608, 16.408], [2.954, 3.28, 18.228], [6.63, 6.696, 22.003], [5.162, 10.193, 23.388], [1.378, 10.195, 22.002], [3.905, 10.192, 21.807], [7.873, 10.12, 18.213], [9.155, 6.696, 21.804], [0.178, 1.02, 19.655], [2.498, 8.446, 22.29], [2.491, 1.445, 22.29], [3.074, 1.444, 20.108], [2.752, 4.953, 20.127], [1.381, 6.697, 21.996], [0.442, 3.121, 18.411], [10.405, 3.194, 23.39], [2.581, 10.055, 18.252], [7.747, 8.445, 22.291], [1.062, 8.443, 23.813], [2.677, 8.324, 20.12], [5.098, 6.456, 15.823], [1.544, 8.368, 15.854], [7.582, 5.347, 12.08], [4.531, 1.655, 12.547], [5.523, 0.276, 18.89], [2.239, 3.1, 15.603], [1.044, 7.3, 13.368], [5.375, 7.051, 11.75], [8.953, 5.817, 16.171], [5.155, 4.431, 12.493], [6.89, 1.29, 18.438], [5.627, 8.74, 16.71], [2.464, 7.607, 14.423], [7.918, 6.813, 18.083], [0.088, 9.416, 15.705], [7.776, 8.34, 14.225], [5.207, 8.374, 19.836], [1.819, 1.606, 16.45], [3.955, 3.464, 15.554], [4.788, 0.857, 15.558], [7.134, 1.782, 16.801], [5.212, 9.733, 15.298], [9.211, 5.285, 14.2]]}, "structure_after_r2SCAN": {"cell_angstrom": [10.5, 10.5, 29.0], "elements": "Si O Si O O O O O O Si O O Si O O O Si O O O Si O O O Si O O O O O Si O Si Si Si Si Si Si O O O O O Si Si O O O Si O O Si O Si Si O O Si O Si O O O O Si O O O O O Si O O Hf O O O O O O O O Hf Hf O Hf O O Hf O O O O O O O O O Hf Hf Hf Hf Hf Hf Hf O Hf O O O O O Hf Hf Hf Hf O O O Hf O O O Hf O O O Hf O O O O O Hf Hf O O O O Hf O Hf O O Gd O O O O Ge O O Gd O Ge O Ge O Ge Ge O O O O O Ge O", "tags": "00101001100001000111111100000101000011100011011011010110011001000110111021122122111211212121211222121211122111121121221122221122221212211212122111111111111111111111111", "positions_angstrom": [[4.132, 8.754, 5.885], [2.688, 8.373, 5.183], [1.039, 0.806, 13.44], [7.721, 10.191, 6.246], [0.086, -0.116, 14.411], [3.812, 10.216, 6.492], [1.936, 1.716, 6.003], [3.827, 3.162, 9.982], [6.543, 2.324, 13.689], [5.612, 3.394, 6.596], [0.353, 2.418, 8.093], [10.269, 0.332, 6.599], [8.254, 7.881, 8.42], [9.323, 2.648, 10.261], [8.756, 3.938, 7.855], [3.432, 5.638, 8.303], [9.342, 2.672, 8.686], [1.424, 2.667, 10.425], [2.752, 7.499, 12.027], [6.168, 2.575, 10.865], [4.148, 7.886, 11.28], [5.774, 5.036, 10.143], [1.575, 2.268, 13.902], [1.486, 6.508, 10.112], [0.407, 1.832, 6.554], [3.043, 1.366, 8.272], [9.001, 9.326, 8.403], [4.945, 4.82, 6.173], [0.233, 7.231, 5.504], [9.887, 6.237, 11.549], [9.237, 6.753, 5.943], [3.73, 7.766, 9.708], [8.638, 3.799, 6.228], [2.546, 6.866, 8.928], [3.883, 5.871, 6.748], [1.753, 7.31, 6.03], [1.13, 7.254, 11.595], [5.607, 2.642, 12.414], [2.977, 0.625, 10.595], [9.83, 2.774, 5.727], [2.514, 5.866, 5.853], [5.71, 3.415, 8.201], [2.346, -0.089, 13.021], [3.59, 0.237, 12.02], [7.04, 8.724, 6.027], [2.931, 5.798, 14.676], [4.495, 9.404, 11.768], [8.46, 1.379, 8.208], [5.38, 3.517, 9.752], [0.101, 1.18, 12.153], [4.424, 7.41, 6.773], [9.196, 5.068, 12.517], [5.634, 8.903, 5.222], [6.032, 5.412, 11.695], [0.066, 2.559, 11.307], [9.16, 6.843, 7.566], [8.917, 5.226, 5.515], [2.75, 1.98, 9.761], [8.158, 7.532, 9.992], [3.354, 1.25, 6.704], [6.888, 8.104, 7.548], [0.064, 8.47, 11.116], [7.098, 3.296, 5.931], [4.581, 2.198, 6.192], [8.854, 0.055, 7.358], [1.238, 4.019, 16.143], [8.242, 8.107, 12.562], [1.863, 7.658, 7.65], [10.144, 3.798, 12.236], [6.473, 9.296, 14.22], [9.125, 7.71, 11.289], [8.114, 7.74, 5.28], [8.902, 0.878, 23.509], [5.734, 2.188, 15.479], [7.791, 7.822, 19.928], [6.093, 0.876, 23.559], [8.903, 4.381, 23.507], [-0.154, 4.475, 19.695], [1.163, 2.627, 21.748], [3.658, 7.877, 23.51], [5.694, 2.409, 18.459], [-0.105, 9.545, 17.366], [1.273, 7.76, 18.016], [10.197, 9.625, 23.136], [8.378, 3.522, 17.774], [3.951, 2.735, 19.514], [3.653, 0.883, 23.505], [2.503, 6.14, 17.905], [7.53, 0.878, 22.036], [5.226, 5.952, 17.807], [3.694, 6.126, 21.55], [-0.104, 6.028, 17.663], [8.909, 7.879, 23.51], [3.806, 8.269, 14.469], [7.77, 4.445, 19.962], [3.65, 4.381, 23.511], [6.092, 4.376, 23.56], [3.688, 2.634, 21.55], [6.518, 4.322, 18.278], [4.947, 6.127, 23.136], [6.465, 7.814, 18.217], [2.282, 4.379, 22.034], [9.258, 2.735, 19.384], [9.154, 6.11, 19.419], [3.865, 6.077, 19.419], [6.413, 2.628, 21.746], [10.2, 6.128, 23.132], [-0.195, 7.898, 19.429], [8.979, 8.177, 15.36], [5.048, 4.435, 19.753], [7.772, 1.038, 19.69], [8.939, 2.626, 21.552], [1.267, 4.371, 18.101], [1.454, 0.956, 18.122], [7.53, 4.378, 22.036], [3.716, 9.477, 19.501], [8.942, 9.626, 21.552], [0.844, 4.378, 23.557], [6.934, 6.529, 14.85], [9.152, 9.578, 19.359], [0.843, 0.876, 23.563], [6.099, 7.879, 23.562], [6.416, 9.627, 21.744], [4.943, 2.628, 23.134], [6.402, 4.104, 16.187], [2.742, 2.726, 18.012], [6.418, 6.129, 21.749], [4.95, 9.626, 23.134], [1.166, 9.628, 21.748], [3.693, 9.624, 21.553], [7.596, 9.555, 18.063], [8.943, 6.129, 21.55], [-0.162, 0.648, 19.505], [2.286, 7.879, 22.036], [2.279, 0.878, 22.037], [2.764, 0.889, 19.87], [2.554, 4.39, 19.89], [1.169, 6.129, 21.742], [0.263, 2.582, 18.118], [10.193, 2.626, 23.136], [2.386, 9.506, 18.035], [7.535, 7.878, 22.037], [0.85, 7.876, 23.559], [2.467, 7.77, 19.89], [4.904, 5.747, 15.523], [1.308, 8.019, 15.806], [7.618, 5.221, 12.031], [4.415, 1.537, 12.545], [5.231, -0.081, 18.776], [2.23, 2.723, 15.482], [0.842, 7.258, 13.278], [5.349, 6.894, 11.848], [8.709, 5.165, 16.054], [5.238, 4.273, 12.601], [6.68, 0.753, 18.238], [5.4, 8.319, 16.61], [2.269, 7.324, 14.32], [7.728, 6.22, 17.906], [-0.091, 9.158, 15.619], [7.633, 7.993, 14.202], [4.987, 7.833, 19.551], [1.816, 1.154, 16.221], [3.949, 3.202, 15.445], [4.637, 0.482, 15.44], [7.066, 1.207, 16.609], [5.006, 9.325, 15.21], [9.314, 5.357, 14.059]]}, "run_times": ["melt and quench of 2 cells with the learned potential PET-MAD, 64 runs (167 atoms): 2,115 to 6,260 s each on 4 vCPUs (AMD EPYC, Intel Xeon).", "r²SCAN relaxation in VASP, 127 runs (167 atoms): 898 to 16,058 s each on 16 vCPUs (AMD EPYC, Intel Xeon).", "HSE06 single point in VASP, 4 runs (167 atoms): 1,691 to 2,529 s each on 16 vCPUs (AMD EPYC).", "r²SCAN relaxation in VASP, with no result as it passed its time limit: 24,004 s on 16 vCPUs (AMD EPYC)."]}